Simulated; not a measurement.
{"formula": "AgAuSb4", "space_group": "P2/m", "property": "plasma frequency and Fermi velocity", "method": {"name": "r²SCAN+rVV10", "program": "The DFT code and BoltzTraP2 26.3.1", "known_error": "In our tests on 28 metals, its plasma frequencies missed the measured ones by 13% in the median and were mostly too high, most of all in the magnets Fe and FeSn, at 1.7 and 2.6 times the measured."}, "notes": ["BoltzTraP2 interpolated the bands from 2703 irreducible k-points. The sums over the Fermi surface are at 300 K, without spin–orbit coupling. The plasma frequency is Drude's, unscreened. All electrons are taken to have one mean free path λ, which isn't calculated. Correlations that make electrons heavier are left out."], "values": {"plasma_frequency_eV": 7.44, "rms_fermi_velocity_1e5_m_per_s": 11.8, "resistivity_times_mean_free_path_1e-16_ohm_m2": 11.0, "lowest_plasma_frequency_eV": 7.11, "highest_plasma_frequency_eV": 7.66, "resistivity_times_mean_free_path_along_best_axis_1e-16_ohm_m2": 10.3, "resistivity_times_mean_free_path_along_worst_axis_1e-16_ohm_m2": 12.3}, "structure": {"cell": {"a": 5.114, "b": 4.101, "c": 7.087, "beta": 89.99}, "sites": [["Ag", "1a", 0, 0, 0], ["Au", "1f", 0, 0.5, 0.5], ["Sb", "2m", 0.3175, 0, 0.6632], ["Sb", "2n", 0.3171, 0.5, 0.1722]], "relaxed_in": "r²SCAN+rVV10", "starting_structure": "a calculated one from the Open Quantum Materials Database"}, "ground_state": {"method": "r²SCAN+rVV10", "program": "dft", "energy_above_hull_meV_per_atom": 87, "magnetic_order": "none"}, "notes_on_the_results": {"notes": ["The plasma frequency is 7.66 eV along b, 7.53 at 17° from the normal to the ab plane and 7.11 at 17° from a, with a root mean square of 7.44. On their own k-mesh, these sums have 0.38 states per eV and atom at the Fermi level.", "The resistivity times λ is 10.3 × 10⁻¹⁶ Ω m² along b, 10.7 at 16° from the normal to the ab plane and 12.3 at 16° from a, with a harmonic mean of 11.0."]}, "run_times": {"this_property": ["r²SCAN+rVV10 single point with band energies, 8 runs (6 atoms, 280 k-points): from 8 s (bands at 140 k-points) to 32 s (bands at 1,352 k-points) on 16 vCPUs, summing to 1.8 min.", "BoltzTraP2, band interpolation and Boltzmann transport, 4 runs (6 atoms): from 14 s (6 bands, 140 irreducible k-points) to 61 s (7 bands, 2,703 irreducible k-points) on 4 vCPUs (AMD EPYC), summing to 1.9 min.", "Together these used 37 vCPU-minutes."]}}